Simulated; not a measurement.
{"step": "cyclo[CCHCH(O)CHCH]* → cyclo[CCCH(O)CHCH]* + H*", "face": "Ru(10-11)", "about": "Part of a network of reactions for the thermal atomic layer deposition of Ru on itself. The slab was cut from the crystal at rev-vdW-DF2's lattice (a = 2.711, c = 4.276 Å), and is 6.5 Å thick, with its lowest 50% of atoms held. In rev-vdW-DF2 its surface energy is 10% above that of the lowest face that was tried, (0001). In rev-vdW-DF2's tests of this slab with Cl, CO and an adatom, a finer k-mesh than the energies' moved an energy of adsorption by up to 0.02 eV (1.0%), a wider cell (where the site was the same) by 0.008 eV (0.4%), and more held layers by 0.09 eV (4.8%), where the percentages are of those energies' mean size.", "method": "Plane-wave PAW DFT in our DFT code. rev-vdW-DF2 made the structures and vibrations, from starts that learned potentials proposed, and r²SCAN+rVV10, optB88-vdW and RPBE are single points on those structures. optB88-vdW is close kin to rev-vdW-DF2, so their agreement shows little, and RPBE has no dispersion, so it binds large fragments too weakly. A star marks what is adsorbed. Each fragment is alone in its cell on a clean face, where a film that grows is crowded and rough. Energies are electronic, with no zero-point energy unless they say so. The slab is Ru56, with its lowest 28 atoms held, in a cell of 0.93 nm² by 22.5 Å, with a dipole correction. Its k-mesh is 2×2 shifted for structures and 3×3 for energies, which are extrapolated from a Gaussian smearing of 0.2 eV. Each energy had a search for lower electronic states. rev-vdW-DF2's also tested for a magnet, and the other methods have spin only where it found one. Wavenumbers are with the slab held still, so by the reduced mass the stretch of a bond to one of its atoms is too low, by up to about half where that atom is much the lighter. Reactants and products are each at their lowest found, and apart, from runs that aren't among those timed here. Atoms count as bonded within 1.22 times the sum of their covalent radii plus 0.1 Å, and hollows of different stacking aren't told apart.", "search": "The learned potential PET-MAD began 18 scans and 40 guesses with the bonds half made, and refined the lowest, which it also tried at 24 other places. Another learned potential climbed from 32 copies of the lowest tops. DFT tried 3 of the lowest paths, and a lower one may exist. Moves between sites and conformers are taken to be faster than the step. One calculator jumped between all these structures, which is the likely cause of any warning on its trajectory's energy.", "known_errors": ["Against 15 barriers of small molecules on Ru, Rh, Ir and NiAl, derived from measurements (three are those of functionals that match molecular beams, one of them RPBE), the mean absolute error was 0.41 eV (46% of the mean size) in rev-vdW-DF2, 0.50 (55%) in r²SCAN+rVV10, 0.35 (39%) in optB88-vdW and 0.16 (18%) in RPBE. On average rev-vdW-DF2 put the 7 from the gas 0.56 eV (77%) too low, the 5 splittings on the surface 0.29 eV (31%) too low and the 3 recombinations 0.28 eV (22%) too high. In rev-vdW-DF2, 29 differences between them of over 0.2 eV (0.87 on average) were 58% off, and 86% had the right sign. So rev-vdW-DF2 missed our pass mark (0.2 eV and 25%, with differences under 50% off and 85% right in sign). RPBE met it. Trends between faces are barely tested. No measured case had a halogen, a precursor or a large ligand, or was on Mo or a silicide.", "A random 162 steps were searched again on PET-MAD alone, about three times as hard and from another seed. In rev-vdW-DF2 its top was over 0.1 eV lower (about 14% of a typical barrier) in 24, and that much higher in 11. Only 10 of the lower ones were converged saddles that lead to the products, and those were at most 0.5 eV lower.", "As a test of the program alone, VASP made r²SCAN+rVV10 single points on the same structures for 1099 steps of smaller fragments without spin. Its barriers differed from our DFT code's by a mean 0.004 eV (0.6% of their mean size), and by at most 0.03."], "outcome": "The top is a saddle that was converged on DFT's forces, with a negative curvature along its mode. DFT relaxations from its two sides gave the structures before and after it. Those could stop at 0.05 eV/Å, so either may be a shelf and no true minimum.", "top_above_the_reactants_eV": {"rev-vdW-DF2": 0.9, "r²SCAN+rVV10": 0.88, "optB88-vdW": 0.96, "RPBE": 0.97, "range": "0.09 eV, 10% of their mean size (0.08 eV without RPBE)"}, "reaction_energy_eV": {"rev-vdW-DF2": 0.25, "r²SCAN+rVV10": 0.17, "optB88-vdW": 0.3, "RPBE": 0.33, "range": "0.16 eV, 61% of their mean size (0.13 eV without RPBE)", "signs": "agree"}, "rates": {"about": "By transition-state theory, at kT/h over the highest in free energy of the top and the two sides, with no tunnelling, diffusion or count of equivalent paths. Where two fragments meet, a constant is per site, and is to be multiplied by both coverages. The adsorbate's atoms vibrate harmonically on a rigid slab, with imaginary modes and those under 50 cm⁻¹ raised to that, which understates the entropy of what is loosely bound.", "°C": [200, 300, 400], "forward": {"rev-vdW-DF2_zero_point_change_to_the_top_eV": -0.13, "rev-vdW-DF2_prefactor_over_the_top_at_300_°C_per_s": "9.0e+12", "log10_rate_constant_per_s": {"rev-vdW-DF2": [4.7, 6.2, 7.3], "r²SCAN+rVV10": [4.9, 6.4, 7.4], "optB88-vdW": [4.0, 5.7, 6.8], "RPBE": [3.9, 5.6, 6.7], "range": [1.0, 0.8, 0.7], "range_without_RPBE": [0.9, 0.7, 0.6]}}, "backward": {"rev-vdW-DF2_zero_point_change_to_the_top_eV": -0.03, "rev-vdW-DF2_prefactor_over_the_top_at_300_°C_per_s": "1.3e+13", "log10_rate_constant_per_s": {"rev-vdW-DF2": [6.5, 7.7, 8.6], "r²SCAN+rVV10": [5.8, 7.2, 8.1], "optB88-vdW": [6.4, 7.6, 8.5], "RPBE": [6.5, 7.7, 8.6], "range": [0.7, 0.5, 0.5], "range_without_RPBE": [0.7, 0.5, 0.5]}}}, "in_rev-vdW-DF2": {"apart": {"cyclo[CCHCH(O)CHCH]*": "O to 1 Ru; C to 1 Ru (×2); C to 2 Ru (×2)", "H*": "H to 3 Ru", "cyclo[CCCH(O)CHCH]*": "O to 2 Ru; C to 2 Ru (×2); C to 1 Ru (×2)"}, "along_the_path": {"before": {"eV_against_the_top_on_the_structures_mesh": -0.3, "parting_C4–H5_Å": 1.14, "bonded": "O to 2 Ru; C to 2 Ru (×2); H to 1 Ru; C to 1 Ru (×2)"}, "top": {"eV_against_the_top_on_the_structures_mesh": 0.0, "parting_C4–H5_Å": 1.57, "bonded": "O to 2 Ru; C to 2 Ru (×2); H to 1 Ru; C to 1 Ru (×2)"}, "after": {"eV_against_the_top_on_the_structures_mesh": -0.48, "parting_C4–H5_Å": 2.58, "bonded": "O to 2 Ru; C to 2 Ru (×2); H to 3 Ru; C to 1 Ru (×2)"}}, "at_the_top": {"bonds_to_the_slab_Å": {"O1–Ru(s)": [2.11, 2.12], "C4–Ru(s)": [2.01, 2.16], "H5–Ru(s)": [1.7], "C6–Ru(s)": [2.1, 2.12], "C7–Ru(s)": [2.21], "C9–Ru(s)": [2.31]}, "own_bonds_Å": {"O1–C2": 1.45, "C2–C4": 1.54, "C4–C6": 1.47, "C6–C7": 1.46, "C2–C9": 1.52, "C7–C9": 1.42}, "bader_charge_e": -1.12, "bader_charges_e": {"O1": -0.96, "C2": 0.48, "C4": -0.28, "C6": -0.28, "C7": -0.1, "C9": -0.12}, "work_function_eV": {"clean": 5.2, "with_it": 4.55}, "d_band_centre_of_the_bonded_atoms_when_clean_eV": -1.38, "largest_move_of_a_slab_atom_Å": 0.18, "wavenumbers_cm-1": "921i 191 193 233 281 348 365 425 458 494 580 625 689 750 807 869 876 944 979 1033 1044 1127 1180 1229 1283 1333 1678 2870 3079 3102", "structure_Å": "O1 0.00 0.00 1.51; C2 -0.20 1.26 2.21; H3 0.34 1.15 3.17; C4 0.15 2.51 1.39; H5 1.66 2.95 1.29; C6 -0.82 3.60 1.55; C7 -1.96 2.94 2.19; H8 -2.89 3.42 2.48; C9 -1.68 1.55 2.31; H10 -2.39 0.82 2.73; Ru(s) 1.21 -0.39 -0.19; Ru(s) -1.46 -0.47 0.07; Ru(s) 1.30 2.31 -0.25; Ru(s) -1.58 2.25 0.12; Ru(s) -1.39 5.05 0.11"}}, "run_times": ["a search for a fragment's poses with the learned potential PET-MAD (66 atoms): 391 s on 16 vCPUs (AMD EPYC).", "a search for a step's saddles with the learned potential PET-MAD (66 atoms): 577 s on 16 vCPUs (AMD EPYC).", "rev-vdW-DF2 search for a saddle and its ends in our DFT code, with the learned potential PET-MAD choosing the steps (66 atoms): 651 s on 16 vCPUs (AMD EPYC).", "rev-vdW-DF2 relaxation of a slab in our DFT code (56 atoms): 27 s on 16 vCPUs (AMD EPYC).", "rev-vdW-DF2 single point on a slab in our DFT code, with a search for lower electronic states, 3 runs (56 to 66 atoms): 19 to 218 s each on 16 vCPUs (AMD EPYC).", "r²SCAN+rVV10 single point on a slab in our DFT code, with a search for lower electronic states, 2 runs (56 to 66 atoms): 133 to 134 s each on 16 vCPUs (AMD EPYC).", "optB88-vdW single point on a slab in our DFT code, with a search for lower electronic states, 2 runs (56 to 66 atoms): 45 to 58 s each on 16 vCPUs (AMD EPYC, Intel Xeon).", "RPBE single point on a slab in our DFT code, with a search for lower electronic states, 2 runs (56 to 66 atoms): 44 to 65 s each on 16 vCPUs (Intel Xeon).", "searches for saddles and their ends with a learned potential, and not DFT (66 atoms): 19 s on one shared H100.", "rev-vdW-DF2 force constants of an adsorbate by finite differences in our DFT code, 2 runs (66 atoms): 358 to 951 s each on 16 vCPUs (AMD EPYC, Intel Xeon)."]}